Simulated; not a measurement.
{"formula": "YOF", "space_group": "R-3m", "property": "a dopant's or impurity's charge states, levels and formation energy", "of": {"defect": "interstitial Na"}, "series": ["Guests between the atoms in YOF (R-3m)", "Na between the atoms in different crystals"], "results": {"r²SCAN": {"method": {"name": "r²SCAN supercell at one k-point, searched from several starting structures in PBEsol, corrected for its size, and set against HSE06's band edges, with the energies of the states that are stable or nearly so from a larger supercell of 132 atoms", "program": "VASP 6.6.1 for the supercells and the alignment of the band edges, and our DFT code for the host's permittivities, gap in HSE06 and competing phases, with our own scripts for the search, the relaxations and the size correction", "known_error": "As it's run here, against 10 measured levels of interstitials (all in Si or Ge), this method was 0.08 eV off on average, or 7% of the gap (18% at worst), where guessing mid-gap is 27% off. Any that it didn't find in the gap (2) count as at its edge. That passed our mark. The tests of the method as it's run here weren't blind: the calculation, and our rules for which values count, were refined after results on those cases had been seen, though nothing was fitted to them. Formation energies were checked only for 8 interstitial 3d metals in Si, and were 0.43 eV (16%) from measured ones on average, and mostly too low.", "formation_energies": "They are VASP's, all raised by 0.04 eV, which is our DFT code's difference from it on single points at a charge of +1, each with its own elements. That is because VASP's PAW files here are lighter."}, "values": {"host_band_gap_in_HSE06_eV": 6.64, "stable_charges": null, "transition_levels": [{"charges": "+1/0", "above_valence_band_eV": null, "below_conduction_band_eV": null}], "formation_energy_with_fermi_level_at_valence_band_top_eV": {"+1": -3.13, "0": null}, "formation_energy_with_fermi_level_in_mid_gap_eV": 0.19, "growth_for_these_energies": {"favours_the_defect": "most", "chemical_potentials_from_elements_at_0_K_eV": {"Na": 0.0}, "in_equilibrium_with": ["elemental Na"]}}, "bader_charges": {"method": "Bader's partition of r²SCAN's density in our DFT code, on VASP's structures and spins, in units of e. They are usually much smaller than formal charges.", "doubt": "For this defect, or for many in silicon, our DFT code warned of the partition, or left some electrons in basins without a nucleus. So all these charges may be far off.", "by_the_cell's_charge": {"+1": {"guest": 0.86, "nearest_neighbours": [{"element": "O", "count": 2, "mean_charge": -1.45, "in_the_perfect_crystal": -1.44}, {"element": "F", "count": 6, "mean_charge": -0.86, "in_the_perfect_crystal": -0.85}]}, "−1": {"guest": 0.86, "nearest_neighbours": [{"element": "O", "count": 2, "mean_charge": -1.46, "in_the_perfect_crystal": -1.44}, {"element": "F", "count": 6, "mean_charge": -0.86, "in_the_perfect_crystal": -0.85}]}}}, "second_code": {"method": "Our DFT code repeated the stable states in r²SCAN as single points on VASP's structures and spins, with its own PAW files and its own energies of the elements. It then searched each for a lower electronic state, with the spin free and the atoms held. The structures, the band edges, any change in a larger supercell and any hydrogen-like estimate are taken from the first calculation, so those aren't checked.", "formation_energy_from_the_elements_in_mid_gap": {"VASP_eV": 0.15, "dft_eV": 0.19, "difference_as_percent": 27.8}, "search_by_charge": {"+1": "It found no state more than 0.05 eV lower.", "−1": "It found no state more than 0.05 eV lower."}}}, "HSE06": {"method": {"name": "HSE06 supercell at one k-point, with the atoms relaxed from where r²SCAN left them after a search in PBEsol, and corrected for its size, with r²SCAN's changes of energy in a larger supercell of 132 atoms", "program": "Our DFT code, after the semilocal runs in VASP 6.6.1, with our own scripts for the search, the relaxations and the size correction", "known_error": "As it's run here, against 9 measured levels of interstitials (all in Si or Ge), this method was 0.13 eV off on average, or 12% of the gap (28% at worst), where guessing mid-gap is 26% off. Any that it didn't find in the gap (2) count as at its edge. That missed our pass mark, since it lacked over a fifth of the levels. It gave no value for 1 more. The tests of the method as it's run here weren't blind: the calculation, and our rules for which values count, were refined after results on those cases had been seen, though nothing was fitted to them."}, "values": {"host_band_gap_eV": 6.64, "stable_charges": null, "transition_levels": null}}, "DD-RSH-CAM": {"method": {"name": "DD-RSH-CAM supercell at one k-point, with the atoms relaxed from where r²SCAN left them after a search in PBEsol, and corrected for its size, with r²SCAN's changes of energy in a larger supercell of 132 atoms", "program": "Our DFT code, after the semilocal runs in VASP 6.6.1, with our own scripts for the search, the relaxations and the size correction", "known_error": "As it's run here, against 9 measured levels of interstitials (all in Si or Ge), this method was 0.23 eV off on average, or 20% of the gap (54% at worst), and mostly too high, where guessing mid-gap is 26% off. Any that it didn't find in the gap (2) count as at its edge. That missed our pass mark, since it lacked over a fifth of the levels. It gave no value for 1 more. The tests of the method as it's run here weren't blind: the calculation, and our rules for which values count, were refined after results on those cases had been seen, though nothing was fitted to them."}, "values": {"host_band_gap_eV": 8.52, "stable_charges": null, "transition_levels": null}}}, "agreement": "No functional gave this defect settled charges or levels, so there are none to compare.", "formation_energy_from_the_elements_in_mid_gap": {"about": "The guest comes from its element at 0 K, and any atom that it replaces returns to its own, so no compound limits their chemical potentials. The Fermi level is in the middle of HSE06's gap, and each method has its own lowest charge there. The elements have r²SCAN's structures and magnetic orders in each method, but for weak moments and moves worth under 0.05 eV, and any change that r²SCAN found in a larger supercell is added in each. Unless it's noted otherwise, the r²SCAN and rev-vdW-DF2 values are VASP's, shifted by our DFT code's difference from it on single points in r²SCAN. The HSE06 value comes from the same code and supercells as its levels, with no dispersion forces. The rev-vdW-DF2 value comes from single points in VASP on r²SCAN's structures and spins, at each charge within 0.5 eV of the lowest in r²SCAN. HSE06's and rev-vdW-DF2's formation energies haven't been checked against measurements.", "r²SCAN": {"program": "VASP, shifted towards our DFT code", "charge": 1, "energy_eV": 0.19}, "HSE06": {"no_value": "It isn't settled in this method."}, "rev-vdW-DF2": {"program": "VASP, shifted towards our DFT code", "charge": 1, "energy_eV": 0.43}, "agreement": {"on_the_sign": "they agree", "spread_eV": 0.24, "spread_as_percent_of_the_mean_size": 77}}, "explaining_quantities": {"about": "These are for the first supercell, and the charges that came out stable, except those whose energy is only an estimate. Each functional relaxes from the last one's structure, and stops once it's predicted to gain under 8 meV more (16 in r²SCAN, after its first step), so distances may be a few hundredths of an Å off its own minimum, or still the last one's. One k-point can split bonds that should be equal, by as much as 6% for a soft centre in a narrow gap, and so a splitting of that size doesn't show a real distortion. A guest's move off its site may be false too. Orbitals are Kohn–Sham ones at the supercell's one k-point, which misses the band edges, and count from that functional's own valence-band top with no correction for the cell's charge, so they aren't transition levels. The nearest atoms needn't all be bonded.", "host_band_edges_on_r²SCAN's_structure_with_the_mean_potentials_aligned": {"r²SCAN": {"valence_band_top_eV": 0.0, "conduction_band_bottom_eV": 5.5}, "HSE06": {"valence_band_top_eV": -0.74, "conduction_band_bottom_eV": 5.89}}, "host_static_permittivity_in_r²SCAN_principal_values": [11.8, 12.6, 12.6], "r²SCAN": {"moments_and_shares": "within VASP's atomic spheres", "by_charge": {"+1": {"is_settled": false, "no_atom_moved_in_this_functional": true, "nearest_atoms_Å": {"F": [2.25, 2.25, 2.25, 2.25, 2.26, 2.26], "O": [2.28, 2.28]}, "largest_move_of_a_host_atom_Å": 0.12, "the_cell's_moment_μB": 0, "highest_filled_orbital": {"eV": -0.07, "percent_on_the_guest": 0}, "lowest_empty_orbital": {"eV": 5.47, "percent_on_the_guest": 0}}, "-1": {"is_settled": false, "nearest_atoms_Å": {"F": [2.25, 2.25, 2.25, 2.25, 2.26, 2.27], "O": [2.28, 2.28]}, "largest_move_of_a_host_atom_Å": 0.24, "the_cell's_moment_μB": 0, "highest_filled_orbital": {"eV": 4.41, "percent_on_the_guest": 0}, "lowest_empty_orbital": {"eV": 5.56, "percent_on_the_guest": 0}}}}, "HSE06": {"moments_and_shares": "Hirshfeld's and Voronoi's, in our DFT code", "by_charge": {"+1": {"is_settled": false, "no_atom_moved_in_this_functional": true, "nearest_atoms_Å": {"F": [2.25, 2.25, 2.25, 2.26, 2.26, 2.26], "O": [2.28, 2.29]}, "largest_move_of_a_host_atom_Å": 0.12, "the_cell's_moment_μB": 0, "highest_filled_orbital": {"eV": -0.08, "percent_on_the_guest": 0}, "lowest_empty_orbital": {"eV": 6.59, "percent_on_the_guest": 0}}, "-1": {"is_settled": false, "nearest_atoms_Å": {"F": [2.25, 2.25, 2.26, 2.26, 2.27, 2.27], "O": [2.28, 2.28]}, "largest_move_of_a_host_atom_Å": 0.25, "the_cell's_moment_μB": 0, "highest_filled_orbital": {"eV": 4.98, "percent_on_the_guest": 0}, "lowest_empty_orbital": {"eV": 6.7, "percent_on_the_guest": 0}}}}, "DD-RSH-CAM": {"moments_and_shares": "Hirshfeld's and Voronoi's, in our DFT code", "by_charge": {"+1": {"is_settled": false, "no_atom_moved_in_this_functional": true, "nearest_atoms_Å": {"F": [2.25, 2.25, 2.26, 2.26, 2.26, 2.26], "O": [2.29, 2.29]}, "largest_move_of_a_host_atom_Å": 0.12, "the_cell's_moment_μB": 0, "highest_filled_orbital": {"eV": -0.08, "percent_on_the_guest": 0}, "lowest_empty_orbital": {"eV": 8.48, "percent_on_the_guest": 0}}, "-1": {"is_settled": false, "nearest_atoms_Å": {"F": [2.25, 2.25, 2.25, 2.25, 2.27, 2.27], "O": [2.28, 2.28]}, "largest_move_of_a_host_atom_Å": 0.25, "the_cell's_moment_μB": 0, "highest_filled_orbital": {"eV": 5.71, "percent_on_the_guest": 0}, "lowest_empty_orbital": {"eV": 8.6, "percent_on_the_guest": 0}}}}}, "structure": {"host": {"relaxed_in": "r²SCAN", "relaxed_by": "our DFT code", "cell": {"a": 3.796, "c": 18.899}, "sites": [["Y", "6c", 0, 0, 0.2415], ["O", "6c", 0, 0, 0.1213], ["F", "6c", 0, 0, 0.3695]], "starting_structure": "a measured one from the Crystallography Open Database"}, "defect_in_r²SCAN": {"supercell_vectors_Å": [[7.592, -6.575, 0.0], [-7.592, -2.192, 6.3], [-1.898, -7.671, -6.3]], "the_16_nearest_atoms_from_the_guest_by_charge_Å": {"+1, not settled": [["F", -1.86, -1.08, 0.68], ["F", 1.86, 1.08, -0.68], ["F", -0.01, 2.15, 0.69], ["F", -1.86, 1.07, -0.68], ["F", 1.86, -1.08, 0.68], ["F", 0.0, -2.15, -0.69], ["O", 0.0, 0.0, 2.28], ["O", 0.0, 0.0, -2.28], ["Y", 1.96, 1.13, 1.82], ["Y", -1.96, -1.13, -1.82], ["Y", 0.0, 2.27, -1.82], ["Y", 1.96, -1.15, -1.82], ["Y", -1.97, 1.14, 1.82], ["Y", 0.0, -2.27, 1.82], ["F", 0.0, -4.36, 0.68], ["F", -0.01, 4.36, -0.69]], "-1, not settled": [["F", -1.86, 1.06, -0.68], ["F", 1.87, -1.06, 0.68], ["F", 1.87, 1.06, -0.67], ["F", -1.87, -1.06, 0.66], ["F", 0.0, 2.16, 0.67], ["F", 0.0, -2.16, -0.67], ["O", 0.0, 0.03, 2.28], ["O", 0.0, -0.03, -2.28], ["Y", 1.95, 1.12, 1.81], ["Y", -1.95, -1.12, -1.81], ["Y", -1.97, 1.13, 1.8], ["Y", 1.97, -1.13, -1.8], ["Y", 0.0, 2.38, -1.88], ["Y", 0.0, -2.39, 1.88], ["F", -3.77, 2.18, 0.68], ["F", 3.77, -2.19, -0.68]]}}}, "notes": {"on all the methods": ["Charges from +1 to −1 were calculated, in a supercell of 66 atoms whose images lie 10.0 Å apart. There, at one mean-value k-point, away from Γ, VASP relaxed 42 defect structures with PBEsol, and then, with r²SCAN, the best at each charge that the defect held. A relaxation stops, often at its first step in the second functional, once it is predicted to gain under 4 meV more in the first or 8 meV in the second (16 after its first step), and that gain is counted. One that runs out of steps may have up to 50 meV left. The size correction (after Kumagai and Oba) uses a static permittivity of 11.8 to 12.6 by axis. Of the structures in PBEsol, 36 began from random places, at charges of +1, 0 and −1. Where PBEsol left other forms near the best there, the lowest few were relaxed in r²SCAN too. That stage found no clearly lower state that is counted.", "At a charge of −1 the defect has more electrons than its kind usually holds. The extra electrons may be trapped on the host's atoms beside it, and no run shows whether they would be lower if trapped far away.", "Only its likeliest places and some random ones were calculated, so a lower one may have been missed.", "A guest that takes a host atom's site, and leaves that atom between the others, can count as this defect too, but the search often misses such forms. The values aren't compared with those of the two as separate defects, which may cost less.", "Only the nearest neighbours are listed, so longer bonds may be left out.", "Every value leaves out spin–orbit coupling, which in r²SCAN hardly changes the host's gap.", "The host was relaxed with its symmetry kept. On a coarser k-mesh that both codes took, VASP's gap with the supercell's PAW files differs from our DFT code's in HSE06 by −0.002 eV (+0.0%), and in DD-RSH-CAM by +0.013 eV (+0.2%).", "DD-RSH-CAM's share of exact exchange comes from the electronic permittivity in r²SCAN, and wasn't made self-consistent. Fitted to the screening in the random-phase approximation on r²SCAN's bands, its inverse range is 1.47 Å⁻¹.", "The search can still miss a lower structure. In 91 settled defects of a random sample, twelve further random starting structures at each charge that they held lowered the least energy at some Fermi level by over 0.1 eV in 11, in r²SCAN's first supercell. The median of those falls was 0.4 eV (17% of the gap), and the largest 1.9 eV. Counting unstable charges too, 27 of 424 states fell by over 0.1 eV. This record's values include no such further random structures.", "To scale any error here, 0.1 eV is 1.5% of this crystal's gap in HSE06. The tests and other runs of ours that the methods' notes cite mostly used earlier builds of the programs."], "on r²SCAN": ["Aligned by the mean electrostatic potential, HSE06's valence-band top lies 0.74 eV below r²SCAN's, and its conduction-band bottom 0.39 eV above r²SCAN's, whose gap is 5.50 eV with the supercell's settings. Unless it is said below, a deep level stays put while those edges move, so its depth changes by that edge's shift.", "With r²SCAN, VASP also relaxed the states that are stable or nearly so in a larger supercell, of 132 atoms whose images lie 12.8 Å apart, and corrected them likewise. That changed their energies by −0.03 eV at +1 and +0.30 eV at −1. The results include those changes, while the structures are the first cell's. Any other charge takes the change of the nearest one that was repeated. Counting from the valence-band top, the first cell alone gave (+1/−1) unsettled at 5.80 eV.", "The level (+1/0) isn't settled: at a charge of 0, the search for a trapped electron found, as its lowest, one that has at most a quarter of its orbital on any one atom, and whose depth this method can't give.", "At a charge of +1, it has 6 F at 2.25 Å and 2 O at 2.28 Å. At a charge of −1, it has 6 F at 2.26 Å and 2 O at 2.28 Å.", "These further numbers aren't settled. A state at a charge of 0 isn't counted, since a carrier might trap itself more deeply. If it is counted, then by r²SCAN's own states, at +1, 0 and −1, (+1/0) lies 0.70 eV below the conduction-band bottom, and (0/−1) lies 0.65 eV below the conduction-band bottom. At a charge of 0 the search for a trapped electron found one that is bound by 1.12 eV, but only 14% of it lies on its leading atom. The distortion that traps the electron costs 1.24 eV, so that its light would peak at 4.27 eV.", "At a charge of −1, but for the move of the conduction-band bottom to HSE06's, electrons are bound hardly more deeply than in the perfect crystal, if at all, and may lie on the host. So that charge isn't counted. Whether a charge more negative than 0 is stable isn't known, since that turns on an energy that this method can't give.", "These numbers aren't settled, and are only for information. The charges that came out stable are +1 and −1. With the Fermi level at the valence-band top, the formation energy came out at 3.39 eV or less at a charge of 0 and 8.80 eV at −1. A bound isn't a run's energy, but that of the next charge with a weakly bound carrier added. Counted from the valence-band top, the runs put the level (+1/−1) at 5.96 eV.", "With the Fermi level less than 3.13 eV above the valence-band top its energy is below zero, so it would form until it had pushed the Fermi level back.", "HSE06 often makes so wide a gap too narrow, by a few tenths of an eV or, in the widest, by over 2 eV, so levels may lie further from one edge or both than is given, and one just inside the true gap may be missed. The edges' error also passes into the formation energies of charged states, and of those with a shallow or localised carrier.", "The chemical potentials rest on energies at 0 K in r²SCAN, by our DFT code, of the elements, the host and any competing phases, each relaxed within its symmetry and searched for lower magnetic states in small cells. Those phases were picked from lists of known and predicted crystals by earlier calculations and learned potentials' estimates, so one may have been missed. Unmeasured cells that seem to be only the host with a little of the guest weren't counted."], "on HSE06": ["Our DFT code then relaxed the perfect cell and three of the defect's structures in HSE06, on the same lattice. The perfect cell's atoms moved by up to 0.01 Å, which gained 0.02 eV, and the defect's structures were given the same moves beforehand. The valence-band top and the gap of 6.64 eV are HSE06's by our DFT code for the crystal's own cell, whose atoms were relaxed likewise, but on a k-mesh and with its symmetry kept. That hardly changed the gap.", "The study in r²SCAN has these doubts. At a charge of −1, but for the move of the conduction-band bottom to HSE06's, electrons are bound hardly more deeply than in the perfect crystal, if at all, and may lie on the host. So that charge isn't counted. Whether a charge more negative than 0 is stable isn't known, since that turns on an energy that this method can't give. The hybrid started only from its structures, so a level beside a charge of −1 isn't settled here either.", "A charge more negative than 0 would be unusual for this defect, and isn't counted.", "At each structure's end our DFT code searched for a lower electronic state, with the net spin free. The atoms were held in that search, so it can miss a state that is lower only once they have moved. For the states that count it found none more than 0.03 eV lower.", "With r²SCAN, VASP also relaxed the states that are stable or nearly so in a larger supercell, of 132 atoms whose images lie 12.8 Å apart, and corrected them likewise. That changed their energies by −0.03 eV at +1 and +0.30 eV at −1. HSE06 wasn't run in that cell, and its energies at those charges are given the same changes. Any other charge takes the change of the nearest one that was repeated.", "As the Fermi level rises through the gap, the defect's charge seems to go from +1 to −1. (+1/−1) isn't settled: at a charge of 0, the search for a trapped electron found, as its lowest, one that has at most a quarter of its orbital on any one atom, and whose depth this method can't give. Whatever that state's energy, the charges +1 and −1 cross 6.03 eV above the valence-band top and 0.61 eV below the conduction-band bottom, so the donor level is at least that deep. The charge of −1 may not be stable at all, since the state at a charge of 0 may lie lower.", "Counting from the valence-band top, the study from r²SCAN's energies, in the same gap, has (+1/−1) unsettled at 5.96 eV. Not all of that study's levels are settled.", "At a charge of +1, it has 6 F at 2.26 Å and 2 O at 2.29 Å. At a charge of −1, it has 6 F at 2.26 Å and 2 O at 2.28 Å.", "The defect's own relaxation in HSE06 gained 0.00 eV at +1 and 0.01 eV at −1.", "These further numbers aren't settled. A state at a charge of 0 isn't counted, since a carrier is held only weakly or loosely, and a distortion that wasn't calculated might trap it. If it is counted, then by HSE06's own states, at +1, 0 and −1, (+1/0) lies 0.63 eV below the conduction-band bottom, and (0/−1) lies 0.60 eV below the conduction-band bottom.", "HSE06 often makes so wide a gap too narrow, by a few tenths of an eV or, in the widest, by over 2 eV, so levels may lie further from one edge or both than is given, and one just inside the true gap may be missed."], "on DD-RSH-CAM": ["Our DFT code then relaxed the perfect cell and three of the defect's structures in DD-RSH-CAM, on the same lattice. The perfect cell's atoms moved by up to 0.01 Å, which gained 0.02 eV, and the defect's structures were given the same moves beforehand. The valence-band top and the gap of 8.52 eV are DD-RSH-CAM's by our DFT code for the crystal's own cell, whose atoms were relaxed likewise, but on a k-mesh and with its symmetry kept. That hardly changed the gap. DD-RSH-CAM's share of exact exchange falls from 100% at short range to 31% at long range, which is the inverse of the crystal's electronic permittivity, and is half way between at 0.3 Å.", "The study in r²SCAN has these doubts. At a charge of −1, but for the move of the conduction-band bottom to HSE06's, electrons are bound hardly more deeply than in the perfect crystal, if at all, and may lie on the host. So that charge isn't counted. Whether a charge more negative than 0 is stable isn't known, since that turns on an energy that this method can't give. The hybrid started only from its structures, so a level beside a charge of −1 isn't settled here either.", "A charge more negative than 0 would be unusual for this defect, and isn't counted.", "At each structure's end our DFT code searched for a lower electronic state, with the net spin free. The atoms were held in that search, so it can miss a state that is lower only once they have moved. For the states that count it found none more than 0.03 eV lower.", "With r²SCAN, VASP also relaxed the states that are stable or nearly so in a larger supercell, of 132 atoms whose images lie 12.8 Å apart, and corrected them likewise. That changed their energies by −0.03 eV at +1 and +0.30 eV at −1. DD-RSH-CAM wasn't run in that cell, and its energies at those charges are given the same changes. Any other charge takes the change of the nearest one that was repeated.", "As the Fermi level rises through the gap, the defect's charge seems to go from +1 to −1. (+1/−1) isn't settled: at a charge of 0, the search for a trapped electron found, as its lowest, one that has at most a quarter of its orbital on any one atom, and whose depth this method can't give. Whatever that state's energy, the charges +1 and −1 cross 7.32 eV above the valence-band top and 1.21 eV below the conduction-band bottom, so the donor level is at least that deep. The charge of −1 may not be stable at all, since the state at a charge of 0 may lie lower.", "Counting from the valence-band top, the study from r²SCAN's energies, in HSE06's gap of 6.6 eV, has (+1/−1) unsettled at 5.96 eV. Not all of that study's levels are settled.", "At a charge of +1, it has 6 F at 2.26 Å and 2 O at 2.29 Å. At a charge of −1, it has 6 F at 2.26 Å and 2 O at 2.28 Å.", "The defect's own relaxation in DD-RSH-CAM gained 0.00 eV at +1 and 0.02 eV at −1.", "These further numbers aren't settled. A state at a charge of 0 isn't counted, since a carrier is held only weakly or loosely, and a distortion that wasn't calculated might trap it. If it is counted, then by DD-RSH-CAM's own states, at +1, 0 and −1, (+1/0) lies 1.23 eV below the conduction-band bottom, and (0/−1) lies 1.18 eV below the conduction-band bottom.", "In our tests on oxides of Zn, Cd or main-group metals, DD-RSH-CAM's gap was usually wider than the measured one, in nine of them by 0.7 eV on average. So this gap may be too wide, and levels may lie nearer one edge or both than is given."]}, "run_times": ["HSE06 single point, with a search for lower states, in our DFT code (66 atoms): 251 s on 8 vCPUs (AMD EPYC).", "HSE06 relaxation, with a search for lower states, in our DFT code, 4 runs (66 to 67 atoms): 174 to 512 s each on 8 vCPUs (AMD EPYC).", "HSE06 band edges of the host in our DFT code (6 atoms): 12 s on 16 vCPUs (AMD EPYC).", "HSE06 relaxation of the host's own cell in our DFT code (6 atoms): 43 s on 8 vCPUs (AMD EPYC).", "HSE06 band edges of the host in our DFT code (6 atoms): 22 s on 8 vCPUs (AMD EPYC).", "DD-RSH-CAM single point, with a search for lower states, in our DFT code (66 atoms): 415 s on 8 vCPUs (AMD EPYC).", "DD-RSH-CAM relaxation, with a search for lower states, in our DFT code, 4 runs (66 to 67 atoms): 368 to 963 s each on 8 vCPUs (AMD EPYC).", "DD-RSH-CAM band edges of the host in our DFT code (6 atoms): 27 s on 16 vCPUs (AMD EPYC).", "DD-RSH-CAM relaxation of the host's own cell in our DFT code (6 atoms): 59 s on 8 vCPUs (AMD EPYC).", "DD-RSH-CAM band edges of the host in our DFT code (6 atoms): 104 s on 8 vCPUs (Intel Xeon).", "HSE06 single point of a reference in our DFT code (1 atoms): 18 s on 8 vCPUs (AMD EPYC).", "r²SCAN single point, with a search for lower states, in our DFT code, 3 runs (66 to 67 atoms): 31 to 220 s each on 8 vCPUs (AMD EPYC, Intel Xeon).", "r²SCAN single point of a reference in our DFT code (1 atoms): 3 s on 8 vCPUs (AMD EPYC)."]}